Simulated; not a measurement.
{"reaction": "[RuO₂F(OH)₂]⁻ + H₂O + 2 H⁺ + 2 e⁻ ⇌ [RuF(OH)₄(H₂O)]⁻", "what": "Reduction of Ru(VI) with 1 × fluoride, at a net charge of −1, to Ru(IV), with a proton for each electron", "ligand": {"name": "fluoride", "as_a_neutral_molecule": "HF", "SMILES_without_its_movable_protons,_and_with_its_donors_numbered": "[F-:1]"}, "about": "An equilibrium in water at 25 °C and infinite dilution, of the sort that decides what wet etches, cleans and polishes dissolve and keep in solution. A complex here has one central atom, and is given in its lowest form found, with whatever number of bound waters that has. Ions and ligands are crossed to fill series, so many of these species would really precipitate, polymerise or react further, or form too slowly to be seen, and none of that is considered.", "series": ["Reduction of M(VI) with 1 × fluoride, at a net charge of −1, to M(IV), with a proton for each electron", "Reduction of Ru(VI) with 1 × L, at a net charge of −1, to Ru(IV), with a proton for each electron", "Reduction of Ru(VI) with n × fluoride, at a net charge of −1, to Ru(IV), with a proton for each electron", "Reduction of Ru(VI) with 1 × fluoride, at a net charge of q, to Ru(IV), with a proton for each electron"], "method": {"solvent": "There are two models of the water, both inside a continuum. The fuller one gives each solute 12 explicit outer waters, beyond any that are bound to its centre. The other has no outer waters. The continuum has no hydrogen bonds, and hydrates small or highly charged ions too weakly, so without outer waters a reaction that neutralises charge is often too favourable by many powers of ten.", "structures": "The learned potential OrbMol-v2, with a cheap continuum and corrections from DFT, searched the number of bound waters, the donors, the protons' places, the shape and the conformation. The lowest forms were then relaxed in B3LYP-D4 by PySCF, in C-PCM water with SMD's radii, with def2-SVP on H to F, def2-TZVP on heavier atoms (less the main groups' f functions), and diffuse functions on N, chalcogens and halogens. They were ranked by their free energy in ωB97M-V, the main method, less 8 kJ/mol for each bound water, which is our estimate of its gain from outer waters. The lowest was given outer waters, as were any close second and any likely form with one or two more bound waters, which may last only among outer ones. The lowest of those was then taken, by that method and the potential's vibrations, or by DFT's own where those were in doubt. It's used in every method. The model with no outer waters uses the form from which that cluster was begun, which needn't be its own lowest. Except under its clusters, a species is described below as it is with no outer waters.", "outer_waters": "The learned potential searched about 250 arrangements of the outer waters on that form, and B3LYP-D4 relaxed the whole of the likeliest cluster in which the solute keeps its protons and ligands. Its vibrations are from one-sided differences of DFT's forces, less the potential's estimate of their anharmonic error. A solute X has the chemical potential of X(H₂O)₁₂, less that of (H₂O)₁₂ at a twelfth of the liquid's concentration. One minimum so stands for the liquid's many arrangements. Bound waters may come off as it relaxes, which leaves more than 12 outer ones, and those further ones are subtracted at water's own chemical potential. The solute's conformation isn't searched again among the waters, so it may keep an inner hydrogen bond that they would really open. A free ligand, or an ion with only water's ligands, usually has the mean of two or three independent searches. Any CCSD(T) value with outer waters is ωB97M-V's, plus what CCSD(T) changes in the reaction without them, in which each proton is for this counted as H₃O⁺ less H₂O. There is none if a species has another form among the waters.", "free_energies": "All methods share the terms for nuclear motion: a rigid rotor with B3LYP-D4's unscaled harmonic vibrations, from differences of its forces, with Grimme's free-rotor entropy for modes under about 100 cm⁻¹. Small imaginary wavenumbers, which waters' nearly free turns often give, count as real. The terms include the spin's multiplicity and the symmetry number, which for a complex and its clusters is that of its donors on the nearest ideal polyhedron, halved if it's chiral and its ligand isn't. A linear complex has the whole molecule's, if that is larger. Other forms, conformers and orbital degeneracy aren't counted. Solutes are at 1 mol/L, and water is the pure liquid.", "stand_ins": "So it searched again, with a closed-shell element standing in for the centre, for the forms and outer waters of [RuO₂F(OH)₂]⁻, and for the forms and outer waters of [RuF(OH)₄(H₂O)]⁻. DFT relaxed both results with the real element, and the second was taken if it was clearly lower or a new form.", "energies": "Final energies are single points by PySCF, in the def2-TZVPD basis with density fitting, in SMD's continuum of water at 25 °C, with SMD18's radii for Br and I and at least 2 Å for each metal. Elements past Kr have def2's scalar-relativistic core potentials, and there is no other relativity, no spin–orbit coupling and no counterpoise correction. The second continuum is C-PCM, with 1.2 times the van der Waals radii (1.32 Å for H, and at least 2.4 Å for metals) and no surface tensions. The values in a vacuum are on the same structures. There most ions with two or more negative charges don't bind their last electrons, which only the basis holds in. Open shells are unrestricted. Several fillings of the centre's open shell were tried where its levels lie close. ", "water": "With outer waters, a water molecule's chemical potential is the step from (H₂O)₁₂ to (H₂O)₁₃, by the means of about 16 searches of each. Without them, it's that of one molecule in the continuum, at 55.34 mol/L.", "electrons": "The electron is at the standard hydrogen electrode, with H₂ gas at 1 bar calculated in the same method.", "properties": "Charges, spins and Wiberg's bond orders are of ωB97M-V's orbitals in SMD, in intrinsic atomic orbitals that are built on the free atoms' Hartree–Fock orbitals. The frontier levels are that calculation's too, where the lowest empty one is often a diffuse state, and the dipole is about the centre of mass.", "tests": "Of 464 species that were searched again with twice the starts, 13 came out over 14 kJ/mol lower with outer waters, which is 2.5 powers of ten in a constant, and 13 as much higher. The largest fall was 25 kJ/mol. Of 925 searches of outer waters on ions that had several, 1 ended over 25 kJ/mol above their middle one, or the lower of two. Such a stray is left out, but wouldn't be noticed in a complex with a ligand, which nearly always has only one. In 189 reactions with no outer waters, ωB97M-V/def2-QZVPPD was 2.9 kJ/mol from the main method on average (4.2% of their free energies' mean size). In 189 reactions with no outer waters, ωB97M-V by Psi4 was 0.9 kJ/mol from the main method on average (1.3% of their free energies' mean size).", "runs": "The runs below include those on rival forms, whose warnings needn't apply to the forms that are used."}, "doubts": ["Some of these results are doubtful; see the notes after them."], "results": [{"model": "with 12 outer waters", "equation": "[RuO₂F(OH)₂]⁻ + H₂O + 2 H⁺ + 2 e⁻ ⇌ [RuF(OH)₄(H₂O)]⁻", "known_error": "Against 76 potentials that were measured, or follow from measured constants, ωB97M-V's values with 12 outer waters were 0.20 V off on average (34% of their mean size), with a mean error of +0.12. The other methods' average misses were: PBE0-D3(BJ) 0.19, r²SCAN-D4 0.31, CCSD(T) 0.08 (on 12). Between like-charged cases that differ only in the ion or the ligand, the 104 changes were off by 35% of their measured mean size, and 96% of the 83 of 0.2 V or more had the right sign. Within one oxidation state, the 46 changes were off by 14% of their measured mean size, and 100% of the 35 of 0.2 V or more had the right sign. The check of ωB97M-V, whose marks were 0.3 V, 50% and 85%, was passed. For the 6 with this case's charges, the mean error was +0.17, with a standard deviation of 0.39. Too few have this ion or this ligand to give an error for those.", "scatter": "Independent searches of one solute's outer waters scatter by about 6 kJ/mol, which here is a standard deviation of about 0.04 in the value.", "standard potential against the hydrogen electrode, in V": {"ωB97M-V": 1.43, "PBE0-D3(BJ)": 1.19, "r²SCAN-D4": 0.9}, "agreement": "The 3 methods agree in sign, and span 0.53, or 37% of ωB97M-V's value. They share the structures and the model of the water, whose errors aren't in that spread."}, {"model": "with no outer waters", "equation": "[RuO₂F(OH)₂]⁻ + H₂O + 2 H⁺ + 2 e⁻ ⇌ [RuF(OH)₄(H₂O)]⁻", "known_error": "Against 76 potentials that were measured, or follow from measured constants, ωB97M-V's values with no outer waters were 0.47 V off on average (83% of their mean size), with a mean error of +0.43. The other methods' average misses were: PBE0-D3(BJ) 0.36, r²SCAN-D4 0.27, LC-ωPBE-D3(BJ) 0.44, CCSD(T) 0.29 (on 12). Between like-charged cases that differ only in the ion or the ligand, the 104 changes were off by 29% of their measured mean size, and 99% of the 83 of 0.2 V or more had the right sign. Within one oxidation state, the 46 changes were off by 18% of their measured mean size, and 100% of the 35 of 0.2 V or more had the right sign. The check of ωB97M-V, whose marks were 0.3 V, 50% and 85%, was missed. For the 6 with this case's charges, the mean error was +0.29, with a standard deviation of 0.45. Too few have this ion or this ligand to give an error for those.", "standard potential against the hydrogen electrode, in V": {"ωB97M-V": 1.21, "PBE0-D3(BJ)": 0.98, "r²SCAN-D4": 0.64, "LC-ωPBE-D3(BJ)": 1.23}, "agreement": "The 4 methods agree in sign, and span 0.59, or 49% of ωB97M-V's value. They share the structures and the model of the water, whose errors aren't in that spread.", "in_another_continuum": {"ωB97M-V in C-PCM": 1.11}}], "change_per_unit_of_pH_V": -0.059, "free_energy's_parts_kJ_per_mol, with H₂ as the reductant": {"ωB97M-V energy in a vacuum": -244.0, "ωB97M-V SMD solvation": -71.6, "B3LYP-D4 nuclear motion, with spin and symmetry": 82.7, "total with no outer waters": -233.0, "ωB97M-V change to the model with outer waters": -42.7, "total with 12 outer waters": -275.7}, "species": [{"species": "[RuO₂F(OH)₂]⁻", "spin": "singlet", "spins_tried": ["triplet", "singlet"], "coordination_number": 5, "shape": "trigonal bipyramidal", "opposite_each_other": ["F and OH"], "bonds_to_the_centre": [{"donor": "F", "B3LYP-D4_lengths_Å": [2.043], "ωB97M-V_bond_orders": [0.3]}, {"donor": "O", "B3LYP-D4_lengths_Å": [1.689, 1.689], "ωB97M-V_bond_orders": [1.46, 1.46]}, {"donor": "OH", "B3LYP-D4_lengths_Å": [1.889, 1.943], "ωB97M-V_bond_orders": [0.68, 0.59]}], "ωB97M-V_charges_e": {"Ru": 1.87, "F": -0.74, "O, on average": -0.62, "OH, on average": -0.45}, "most_positive_proton": {"on": "O", "ωB97M-V_charge_e": 0.402, "B3LYP-D4_bond_length_Å": 0.976}, "ωB97M-V_levels_eV": {"highest filled": -9.733, "lowest empty": -1.597}, "ωB97M-V_dipole_D": 3.34, "ωB97M-V_SMD_solvation_energy_kJ_per_mol": -256.0, "B3LYP-D4_zero_point_energy_kJ_per_mol": 93.1, "symmetry_number": 1, "searched": {"relaxations by the learned potential": 528, "constitutions ranked by DFT": 25, "forms that DFT began to relax": 26}, "other_forms": [{"form": "[RuO₂F(OH)₂]⁻", "spin": "triplet", "shape": "trigonal bipyramidal", "donors": {"F": 1, "O": 2, "OH": 2}, "free_energy_above_it_with_no_outer_waters_kJ_per_mol": {"ωB97M-V": -1.2, "PBE0-D3(BJ)": -8.7, "r²SCAN-D4": -7.2, "LC-ωPBE-D3(BJ)": -12.8}}], "B3LYP-D4_harmonic_wavenumbers_cm⁻¹": "192 193 229 244 283 322 326 367 417 556 562 654 858 922 996 1010 3695 3745", "B3LYP-D4_atoms_Å": "Ru 0.000 0.000 0.000; F 0.289 -1.122 -1.683; O -0.220 1.335 -1.011; O 1.391 -0.719 0.634; O -1.576 -1.000 0.292; O -0.391 0.993 1.624; H -1.651 -1.641 -0.440; H -1.218 0.642 1.996", "forms_compared_with_outer_waters": {"about": "Each is from its own search, and as DFT left it. Their free energies are by ωB97M-V and the learned potential's vibrations, and are unsure by about 10 kJ/mol. ", "forms": [{"form": "[RuO₂F(OH)₂]⁻", "spin": "singlet", "shape": "trigonal bipyramidal", "donors": {"F": 1, "O": 2, "OH": 2}, "free_energy_kJ_per_mol": 0}, {"form": "[RuO₂F(OH)₂]⁻", "spin": "triplet", "shape": "trigonal bipyramidal", "donors": {"F": 1, "O": 2, "OH": 2}, "free_energy_kJ_per_mol": 3}, {"form": "[RuO₂F(OH)₂(H₂O)]⁻", "spin": "triplet", "shape": "octahedral", "donors": {"F": 1, "O": 2, "OH": 2, "H₂O": 1}, "free_energy_kJ_per_mol": 23}]}, "its_clusters_with_outer_waters": [{"hydrogen_bonds_given_to_the_outer_waters": 2, "hydrogen_bonds_taken_from_them": 6, "ωB97M-V_charge_on_them_e": -0.25, "B3LYP-D4_bonds_to_the_centre_Å": {"F": [2.083], "O": [1.681, 1.684], "OH": [1.895, 1.942]}, "ωB97M-V_chemical_potential_less_that_with_no_outer_waters_kJ_per_mol": -3.2}], "the_first_cluster's_B3LYP-D4_atoms_Å": "Ru 0.000 0.000 0.000; F 0.531 -1.489 -1.357; O -0.501 0.910 -1.326; O 1.506 -0.297 0.686; O -1.392 -1.096 0.674; O -0.463 1.361 1.305; H -1.546 -1.936 0.140; H -1.153 1.062 1.947; O -1.103 -1.812 3.289; H -1.711 -2.540 3.486; H -1.235 -1.616 2.330; O -2.164 -3.290 -0.593; H -1.584 -4.047 -0.335; H -1.947 -3.109 -1.536; O -2.327 0.772 3.311; H -3.047 0.576 2.674; H -1.964 -0.110 3.534; O 1.603 -3.473 0.235; H 1.598 -3.117 1.157; H 1.254 -2.752 -0.331; O -1.427 3.639 0.194; H -1.595 4.249 0.928; H -1.033 2.835 0.620; O 1.547 -2.680 2.882; H 2.077 -1.875 3.089; H 0.621 -2.420 3.085; O -0.409 -5.280 0.147; H 0.368 -4.663 0.223; H -0.573 -5.593 1.050; O -1.277 -2.387 -3.069; H -0.863 -3.038 -3.655; H -0.539 -2.024 -2.522; O -3.816 0.132 1.026; H -2.985 -0.361 0.823; H -4.533 -0.515 0.941; O 3.026 -0.404 3.479; H 3.262 -0.363 4.417; H 2.517 0.427 3.306; O 1.648 1.915 2.927; H 1.258 2.310 3.722; H 0.876 1.734 2.331; O -3.818 2.404 -0.647; H -3.001 2.870 -0.363; H -3.846 1.600 -0.085"}, {"species": "[RuF(OH)₄(H₂O)]⁻", "spin": "triplet", "spins_tried": ["triplet", "singlet"], "ωB97M-V_⟨S²⟩": 2.009, "coordination_number": 6, "shape": "octahedral", "opposite_each_other": ["F and OH", "H₂O and OH", "OH and OH"], "bonds_to_the_centre": [{"donor": "F", "B3LYP-D4_lengths_Å": [1.974], "ωB97M-V_bond_orders": [0.43]}, {"donor": "OH", "B3LYP-D4_lengths_Å": [1.936, 1.94, 1.989, 1.99], "ωB97M-V_bond_orders": [0.68, 0.68, 0.55, 0.56]}, {"donor": "H₂O", "B3LYP-D4_lengths_Å": [2.163], "ωB97M-V_bond_orders": [0.24]}], "ωB97M-V_charges_e": {"Ru": 1.7, "F": -0.68, "OH, on average": -0.54, "H₂O": 0.16}, "ωB97M-V_spin_on_the_centre": 1.64, "most_positive_proton": {"on": "O", "ωB97M-V_charge_e": 0.438, "B3LYP-D4_bond_length_Å": 0.973}, "ωB97M-V_levels_eV": {"highest filled": -9.174, "lowest empty": -0.347}, "ωB97M-V_dipole_D": 5.24, "ωB97M-V_SMD_solvation_energy_kJ_per_mol": -358.4, "B3LYP-D4_zero_point_energy_kJ_per_mol": 211.3, "symmetry_number": 1, "searched": {"relaxations by the learned potential": 792, "constitutions ranked by DFT": 30, "forms that DFT began to relax": 34}, "other_forms": [{"form": "[RuF(OH)₄]⁻", "spin": "singlet", "shape": "trigonal bipyramidal", "donors": {"F": 1, "OH": 4}, "free_energy_above_it_with_no_outer_waters_kJ_per_mol": {"ωB97M-V": 14.7, "PBE0-D3(BJ)": 19.0, "r²SCAN-D4": 33.9, "LC-ωPBE-D3(BJ)": 24.2}}], "B3LYP-D4_harmonic_wavenumbers_cm⁻¹": "113 151 176 195 205 213 231 245 250 261 270 301 324 342 416 450 493 522 540 550 597 710 846 854 899 1005 1594 3729 3750 3760 3762 3764 3803", "B3LYP-D4_atoms_Å": "Ru 0.000 0.000 0.000; F -0.278 1.401 1.363; O -1.757 0.430 -0.828; O 0.840 1.277 -1.196; O 1.693 -0.542 0.894; O -1.034 -1.303 1.383; O 0.207 -1.499 -1.207; H -1.633 1.085 -1.532; H 1.797 1.314 -1.039; H 2.472 -0.119 0.500; H -0.493 -2.052 1.686; H -1.847 -1.694 1.019; H -0.518 -1.485 -1.853", "its_clusters_with_outer_waters": [{"hydrogen_bonds_given_to_the_outer_waters": 6, "hydrogen_bonds_taken_from_them": 8, "ωB97M-V_charge_on_them_e": -0.31, "B3LYP-D4_bonds_to_the_centre_Å": {"F": [1.949], "OH": [1.954, 1.958, 1.997, 2.006], "H₂O": [2.108]}, "ωB97M-V_chemical_potential_less_that_with_no_outer_waters_kJ_per_mol": -36.9}], "the_first_cluster's_B3LYP-D4_atoms_Å": "Ru 0.000 0.000 0.000; F -0.227 1.853 0.558; O -1.911 -0.022 -0.610; O 0.525 0.553 -1.804; O 1.871 0.033 0.698; O -0.644 -0.541 1.933; O 0.219 -1.892 -0.437; H -2.042 0.650 -1.307; H 1.502 0.588 -1.899; H 2.476 0.458 0.068; H -0.062 -1.195 2.426; H -1.561 -0.929 1.893; H -0.488 -2.184 -1.043; O -3.137 -1.367 1.364; H -2.923 -0.812 0.574; H -3.063 -2.289 1.023; O 0.814 -2.362 3.212; H 1.724 -2.245 2.845; H 0.460 -3.105 2.674; O 3.146 -2.026 1.791; H 3.918 -1.653 2.239; H 2.706 -1.250 1.340; O -2.247 -2.259 -2.094; H -2.246 -1.412 -1.575; H -1.606 -2.081 -2.815; O 2.644 -2.402 -1.550; H 3.182 -2.717 -0.807; H 1.750 -2.234 -1.149; O -0.252 -1.167 -3.737; H 0.534 -1.570 -4.133; H 0.080 -0.556 -3.021; O -0.114 -4.012 1.194; H 0.104 -3.236 0.611; H 0.464 -4.731 0.898; O 3.315 0.235 -1.918; H 3.769 0.390 -2.759; H 3.175 -0.744 -1.862; O -1.597 2.004 -2.751; H -1.861 1.507 -3.555; H -0.731 1.607 -2.499; O -2.718 -3.880 0.158; H -1.833 -4.061 0.545; H -2.518 -3.451 -0.702; O -2.150 0.355 -4.996; H -1.465 -0.264 -4.645; H -2.990 -0.115 -4.883; O 1.996 1.126 3.191; H 1.192 0.800 3.621; H 1.948 0.748 2.276"}], "notes_on_the_results": {"doubts": ["[RuO₂F(OH)₂]⁻: Its closed shell is unstable: letting the spins polarise lowers PBE0's energy by 0.03 eV in a small basis, but the energies are the closed shell's.", "[RuO₂F(OH)₂]⁻: In a cluster with outer waters: Its closed shell is unstable: letting the spins polarise lowers PBE0's energy by 0.03 eV in a small basis, but the energies are the closed shell's.", "[RuF(OH)₄(H₂O)]⁻: In a cluster with outer waters: It has an imaginary wavenumber of 108i cm⁻¹, which was counted as real, so it may not be a minimum."]}, "run_times": ["a search by a learned potential (OrbMol-v2, with a cheap continuum), with single points and forces by B3LYP-D4 in C-PCM water in PySCF, 5 runs (11 to 13 atoms): 139 to 167 s each on 8 vCPUs (AMD EPYC, Intel Xeon).", "relaxation of the likeliest forms by B3LYP-D4 in C-PCM water, in PySCF, 8 runs (8 to 13 atoms): 145 to 1,125 s each on 8 vCPUs (AMD EPYC, Intel Xeon).", "a search by a learned potential (OrbMol-v2, with a cheap continuum and a closed-shell stand-in for the centre), with single points and forces by B3LYP-D4 in C-PCM water in PySCF, 4 runs (11 to 13 atoms): 133 to 219 s each on 8 vCPUs (AMD EPYC).", "a search by a learned potential (OrbMol-v2, with a cheap continuum), with single points by B3LYP-D4 in C-PCM water in PySCF, 2 runs (3 to 13 atoms): 18 to 172 s each on 8 vCPUs (AMD EPYC).", "relaxation of the likeliest forms by B3LYP-D4 in C-PCM water, in PySCF, 2 runs (3 to 10 atoms): 17 to 335 s each on 4 vCPUs (AMD EPYC, Intel Xeon).", "vibrations by B3LYP-D4 in C-PCM water, in PySCF, 5 runs (2 to 10 atoms): 5 to 267 s each on 4 vCPUs (AMD EPYC, Intel Xeon).", "def2-TZVPD single points in PySCF, in four functionals in SMD water, and in ωB97M-V also in C-PCM and a vacuum, 17 runs (2 to 13 atoms): 5 to 413 s each on 4 vCPUs (AMD EPYC, Intel Xeon).", "a search for forms with more bound waters by a learned potential (OrbMol-v2, with a cheap continuum), with single points by B3LYP-D4 in C-PCM water in PySCF (11 atoms): 44 s on 8 vCPUs (AMD EPYC).", "a search of outer waters by a learned potential (OrbMol-v2, with a cheap continuum), 4 runs (44 to 49 atoms): 430 to 1,074 s each on 32 vCPUs (AMD EPYC, Intel Xeon).", "relaxation with outer waters by B3LYP-D4 in C-PCM water, in PySCF, 8 runs (44 to 49 atoms): 852 to 1,690 s each on 16 vCPUs (AMD EPYC, Intel Xeon).", "a search of outer waters by a learned potential (OrbMol-v2, with a cheap continuum), with a closed-shell stand-in for the centre, 4 runs (44 to 49 atoms): 588 to 1,528 s each on 32 vCPUs (AMD EPYC, Intel Xeon).", "def2-TZVPD single points in PySCF, in three functionals in SMD water, 4 runs (44 to 49 atoms): 1,006 to 2,601 s each on 16 vCPUs (AMD EPYC, Intel Xeon).", "vibrations with outer waters by B3LYP-D4 in C-PCM water, in PySCF, 4 runs (44 to 49 atoms): 1,297 to 2,251 s each on 32 vCPUs (AMD EPYC).", "vibrations by B3LYP-D4 in C-PCM water, in PySCF (13 atoms): 178 s on 16 vCPUs (AMD EPYC).", "relaxation by B3LYP-D4 in C-PCM water, in PySCF (2 atoms): 17 s on 4 vCPUs (AMD EPYC)."]}